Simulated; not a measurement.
{"formula": "CePO4", "space_group": "P2_1/c", "property": "relaxed structure and formation energy", "method": {"name": "r²SCAN+U (U = 1 eV on Ce)", "program": "dft", "known_error": "On oxides and halides of Ce and uranium in our tests, it missed measured formation enthalpies by 0.04 eV per atom on average."}, "notes": ["The hull is built from a list of measured and predicted phases of these elements, in the same method. Most of those were relaxed by a learned potential and then loosely by DFT, which in a few left the potential's cell as it was.", "The energies of the metals with a U, and of O₂, F₂ and Cl₂, each have a shift that is fitted to measured formation enthalpies.", "A label such as O1 counts that element's sites, in the structure's order.", "The formation energy is relative to Ce's fitted energy, black P (measured enthalpies usually start from red P or else from white P, which lies higher) and O₂'s fitted energy.", "The electrons with a U may settle in several states, and this is the lowest that a search found in this cell. The moment on Ce is the spin alone, without the orbital moment, which opposes the spin and is usually larger.", "In our tests on UO₂, CeO₂ and CeF₃, the gap in r²SCAN+U was about 1 to 3 eV too narrow (against the measured gaps in Chen and Kaltsoyannis, J. Phys. Chem. C 126, 11426, 2022; Lukens et al., Chemical Science, 2023; and Itoh et al., Journal of Luminescence, 2009).", "r²SCAN+U can choose the wrong magnetic order, or give one to a crystal that really has none."], "caution": "Some of these results are doubtful; see the notes after them.", "structure": {"cell": {"a": 6.479, "b": 7.048, "c": 8.224, "beta": 126.28}, "sites": [["Ce", "4e", 0.1841, 0.1593, 0.2846], ["P", "4e", 0.3069, 0.6632, 0.1946], ["O", "4e", 0.1158, 0.6689, 0.6173], ["O", "4e", 0.1926, 0.5067, 0.2495], ["O", "4e", 0.3318, 0.6059, 0.0261], ["O", "4e", 0.4186, 0.2141, 0.1284]], "relaxed_in": "r²SCAN+U (U = 1 eV on Ce)", "before_relaxation": {"source": "a calculated one from the Materials Project", "space_group": "P2_1/c", "cell": {"a": 6.405, "b": 7.154, "c": 8.831, "beta": 128.64}, "sites": [["Ce", "4e", 0.1536, 0.197, 0.2586], ["P", "4e", 0.3292, 0.6985, 0.22], ["O", "4e", 0.1437, 0.6307, 0.6676], ["O", "4e", 0.2019, 0.5343, 0.2534], ["O", "4e", 0.3314, 0.6617, 0.0481], ["O", "4e", 0.3769, 0.2332, 0.1006]]}}, "values": {"formation_energy_eV_per_atom": -3.373, "energy_above_hull_meV_per_atom": 0, "band_gap_eV": 1.93, "gap_is_direct": true, "least_direct_gap_eV": 1.93, "density_g_per_cm3": 5.16, "volume_Å3_per_atom": 12.62, "magnetic_order": "ferromagnetic", "kind_of_order_is_decided_in_this_method": false, "net_moment_μB_per_formula_unit": 1.0, "dimensions_of_bonding": 3, "is_polar": false, "nearest_neighbours_Å": {"P–O": 1.53, "Ce–O": 2.45}, "neighbours": {"Ce": "9 O at 2.45 to 2.78 Å [1 more O at 3.21 Å]", "P": "4 O (1 at 1.53, 2 at 1.54 and 1 at 1.55 Å)", "O1": "1 P at 1.55 Å and 3 Ce (1 at 2.59, 1 at 2.67 and 1 at 2.78 Å)", "O2": "1 P at 1.54 Å and 2 Ce at 2.47 and 2.53 Å", "O3": "1 P at 1.54 Å and 2 Ce at 2.47 and 2.57 Å", "O4": "1 P at 1.53 Å and 2 Ce at 2.45 and 2.53 Å"}, "lowest_mixture_of_other_formulas": [{"formula": "Ce2P4O13", "space_group": "C2/c", "share_of_atoms": 0.756, "formation_energy_eV_per_atom": -2.987, "structure_is_by_analogy": true}, {"formula": "Ce7O12", "space_group": "R-3", "share_of_atoms": 0.236, "formation_energy_eV_per_atom": -3.819, "structure_is_from": "the Materials Project"}, {"formula": "P", "share_of_atoms": 0.007}], "energy_above_that_mixture_meV_per_atom": -213}, "measured": ["Measured at an unlisted temperature: a = 6.465 Å, b = 7.016 Å, c = 8.215 Å and β = 126.52° (Ni et al., American Mineralogist 80, 21, 1995; COD 9001648). The relaxed volume is 1.1% larger. In the measured cell, the relaxed fractional coordinates put every atom within 0.03 Å of its measured place.", "The measured enthalpy of formation is −3.392 ± 0.016 eV per atom, at 298 K, by high-temperature drop solution calorimetry, taken here to be of the form with space group P2_1/c (Shelyug et al., Frontiers in Chemistry, 2018). Measured enthalpies take phosphorus as white or red, and white lies well above the black form that is calculated.", "The measured bulk modulus is 121 GPa, on a polycrystal (quoted by Chong et al., RSC Advances, 2024).", "The measured isotropic shear modulus is 58 GPa, on a polycrystal (quoted by Chong et al., RSC Advances, 2024).", "The measured isotropic Young's modulus is 150 GPa, on a polycrystal (quoted by Chong et al., RSC Advances, 2024).", "The measured melting point is 2318 K (quoted by Chong et al., RSC Advances, 2024).", "The measured heat capacity is 17.73 J/(K·mol of atoms), at 298 K (quoted by Chong et al., RSC Advances, 2024).", "The measured mean linear thermal expansion is 9.9 × 10⁻⁶/K, from 293 to 1,273 K (quoted by Chong et al., RSC Advances, 2024).", "A measured enthalpy of formation is usually for about 298 K, and from the elements in their standard states. It includes zero-point motion and the heat that the compound and its elements take up from 0 K, which a calculated formation energy leaves out.", "Measured: density 5.28 g/cm³ (monazite, natural mineral, mixed rare earths).", "Measured: density 5.22 g/cm³ (monazite).", "Measured: formation enthalpy -3.358 eV/atom (monazite).", "Measured: formation enthalpy -1978 kJ/mol (monazite, 298 K).", "Measured: formation enthalpy -464.6 kcal/mol (monazite).", "Measured: volume 12.48 Å³/atom (diffraction).", "Measured: volume 12.50 Å³/atom (diffraction).", "Measured: volume 12.45 Å³/atom (diffraction)."], "notes_on_the_results": {"notes": ["One compound that might be among its lowest competing phases, Ce₁₆O₂₇ (from the Materials Project, space group P1, with 86 atoms in its primitive cell), went uncalculated, so the energy above the hull may be too low.", "DFT reaches this structure both by itself and after a learned potential has taken the relaxation's first steps. No distortion of lower symmetry was looked for, except any that an order of spins or orbitals brings, so the crystal may be unstable against one.", "The lowest orders that were compared lie within 1 meV per magnetic atom of each other, so in this method the crystal would order only below about 10 K, if at all, unless other pairs of spins couple more strongly.", "The crystal's relaxation moved far from the starting structure.", "Through its 9 O, Ce shares edges with 6 Ce and 2 P, and corners with 5 P. Through its 4 O, P shares edges with 2 Ce, and corners with 5 Ce.", "Another structure of this formula, one from the Materials Project in space group P2_1/c too but with its atoms arranged differently, lies 6 meV per atom above the crystal.", "The relaxed crystal is itself among the listed phases, one from the Materials Project, and the Materials Project or the COD lists a sample in its space group.", "The magnetic order is undecided, since the lowest states are too close to rank with confidence.", "The gap depends on the order: in r²SCAN+U and on the same k-points, another state, with opposed spins and no net moment, has a gap that is 0.07 eV wider.", "Occupations of the f shells' natural orbitals, out of 1 for each spin, with U = 1 eV on Ce: Ce, majority 1.00, 0.02 × 3, 0.01 × 3 and minority 0.02 × 2, 0.01 × 4, 0.00.", "The band gap is direct, at the zone-boundary point k = (0.5, 0, 0). Both edges of the gap belong to the majority spin. The valence bands are as high at a point near k = (0.5, 0.33, −0.03), to within 0.01 eV. Here k is in the reciprocal axes of the conventional cell."]}, "run_times": {"relaxation_and_ground_state": ["The learned potential PET-MAD, first guess at the structure, which DFT may not use (24 atoms): 12 s on 4 vCPUs (Intel Xeon).", "r²SCAN+U single point, 28 runs (spin-polarised): from 21 s (24 atoms, 40 k-points, light settings) to 7.5 min (48 atoms, 48 k-points, light settings) on 16 vCPUs (AMD EPYC), summing to 50 min.", "r²SCAN+U single point, 3 runs (24 atoms, light settings): from 36 s to 43 s (both of those: 3×3×3 k-mesh, spin-polarised) on 4 vCPUs (AMD EPYC), summing to 1.9 min.", "r²SCAN+U search for the lowest filling of the orbitals, 3 runs (24 atoms, 8 k-points, spin-polarised, light settings): 35 s to 4.2 min each on 4 vCPUs (AMD EPYC), summing to 8.9 min.", "r²SCAN+U relaxation, 3 runs (24 atoms, spin-polarised): from 2.0 min (36 k-points, 6 steps) to 6.8 min (3×3×3 k-mesh, 9 steps) on 16 vCPUs (AMD EPYC), summing to 11 min.", "r²SCAN+U relaxation, with its SCF unconverged, 2 runs (24 atoms, 3×3×3 k-mesh, spin-polarised): 56 s and 2.1 min (4 steps) on 16 vCPUs (AMD EPYC).", "r²SCAN+U single point with band energies, 2 runs (24 atoms, 126 k-points, spin-polarised): 77 s (bands at 32 k-points) and 85 s (bands at 100 k-points) on 16 vCPUs (AMD EPYC).", "Together these used 19 vCPU-hours."]}}